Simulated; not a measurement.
{"formula": "La4BiTe2S", "space_group": "P2/m", "property": "relaxed structure and formation energy", "method": {"name": "r²SCAN+rVV10", "program": "dft"}, "notes": ["A learned potential took the relaxation's first steps, and DFT finished it. No distortion of lower symmetry was looked for, except any that an order of spins or orbitals brings, so the crystal may be unstable against one.", "The values with spin–orbit coupling rest on a further run, with no atom moved. All the others leave it out.", "The hull is built from a list of measured and predicted phases of these elements, in the same method. Most of those were relaxed by a learned potential and then loosely by DFT, which in a few left the potential's cell as it was.", "Without spin–orbit coupling, which lowers free atoms of Tl, Pb, Bi and Po, the cohesive energy is too high.", "The states at the Fermi level are averaged over about 0.1 eV.", "A label such as La1 counts that element's sites, in the structure's order.", "The formation energy is relative to double hcp La, rhombohedral Bi, trigonal Te and orthorhombic S₈.", "Our list of phases has no other structure of this formula, so none was compared."], "structure": {"cell": {"a": 7.805, "b": 4.465, "c": 7.845, "beta": 108.99}, "sites": [["La", "2m", 0.2772, 0, 0.7767], ["La", "2n", 0.2654, 0.5, 0.2359], ["Bi", "1a", 0, 0, 0], ["Te", "1f", 0, 0.5, 0.5], ["Te", "1g", 0.5, 0, 0.5], ["S", "1e", 0.5, 0.5, 0]], "relaxed_in": "r²SCAN+rVV10", "before_relaxation": {"source": "a calculated one from the Alexandria database", "space_group": "P2/m", "cell": {"a": 7.845, "b": 4.484, "c": 7.861, "beta": 109.07}, "sites": [["La", "2m", 0.2773, 0, 0.7757], ["La", "2n", 0.2668, 0.5, 0.2366], ["Bi", "1a", 0, 0, 0], ["Te", "1f", 0, 0.5, 0.5], ["Te", "1g", 0.5, 0, 0.5], ["S", "1e", 0.5, 0.5, 0]]}}, "values": {"formation_energy_eV_per_atom": -1.828, "energy_above_hull_meV_per_atom": 48, "cohesive_energy_eV_per_atom": 5.27, "band_gap_eV": 0.0, "states_at_fermi_level_per_eV_per_atom": 0.5, "unenhanced_sommerfeld_coefficient_mJ_per_K2_per_mol_of_atoms": 1.17, "density_g_per_cm3": 6.76, "volume_Å3_per_atom": 32.31, "magnetic_order": "none", "formation_energy_with_spin_orbit_eV_per_atom": -1.822, "band_gap_with_spin_orbit_eV": 0.0, "states_at_fermi_level_with_spin_orbit_per_eV_per_atom": 0.5, "dimensions_of_bonding": 3, "is_polar": false, "nearest_neighbours_Å": {"La–S": 3.0, "La–Bi": 3.19, "La–Te": 3.19}, "neighbours": {"La1": "2 S at 3.02 Å, 3 Te (1 at 3.19 and 2 at 3.36 Å) and 1 Bi at 3.20 Å", "La2": "1 S at 3.00 Å, 3 Te (2 at 3.19 and 1 at 3.37 Å) and 2 Bi at 3.19 Å [LaSTe₃, with angles of 86, 89, 94 and 180°]", "Bi": "6 La (4 at 3.19 and 2 at 3.20 Å) [octahedron, angles 84 to 96°]", "Te1": "6 La (4 at 3.36 and 2 at 3.37 Å)", "Te2": "6 La at 3.19 Å", "S": "6 La (2 at 3.00 and 4 at 3.02 Å)"}, "lowest_mixture_of_other_formulas": [{"formula": "La2BiTe", "space_group": "I4_1/amd", "share_of_atoms": 0.5, "formation_energy_eV_per_atom": -1.598, "structure_is_from": "Alexandria"}, {"formula": "LaS", "space_group": "Fm-3m", "share_of_atoms": 0.25, "formation_energy_eV_per_atom": -2.466, "structure_is_from": "the Materials Project"}, {"formula": "LaTe", "space_group": "Fm-3m", "share_of_atoms": 0.25, "formation_energy_eV_per_atom": -1.842, "structure_is_from": "the Materials Project"}], "energy_above_that_mixture_meV_per_atom": 48}, "notes_on_the_results": {"notes": ["Through its 3 Te and 2 S, La1 shares edges with 8 La, and corners with 9 La (La–S/Te–La 90 to 180°). Through its 3 Te and 1 S, La2 shares edges with 5 La, and corners with 10 La (La–S/Te–La 89 to 180°). That count leaves out Bi.", "No lower state came from starting with parallel or opposed spins."], "on_the_method": {"known_error": "On compounds with a large volume per atom in our tests, it missed measured formation enthalpies by 0.06 eV per atom and volumes by 1.7% on average. Its competing phases and elements may have used any of our builds. Put on one zero, their energies agreed within 0.13 meV per atom in nine of ten, but about one magnetic run in fifty ended in another state."}}, "run_times": {"relaxation_and_ground_state": ["The learned potential PET-MAD, first guess at the structure, which DFT may not use (8 atoms): 8 s on 4 vCPUs (AMD EPYC).", "r²SCAN+rVV10 single point, 3 runs (8 atoms): from 13 s (120 k-points, light settings) to 27 s (36 k-points, spin-polarised) on 4 vCPUs (AMD EPYC), summing to 56 s.", "r²SCAN+rVV10 single point, 9 runs: from 9 s (8 atoms, 120 k-points, spin-polarised, light settings) to 21 s (16 atoms, 60 k-points, spin-polarised, light settings) on 16 vCPUs (AMD EPYC), summing to 2.0 min.", "r²SCAN+rVV10 relaxation (8 atoms, 144 k-points, 4 steps): 14 s on 16 vCPUs (AMD EPYC).", "r²SCAN+rVV10 single point with band energies (8 atoms, 168 k-points, bands at 265 k-points): 15 s on 16 vCPUs (AMD EPYC).", "r²SCAN+rVV10 single point with density of states (8 atoms, 80 k-points, 640-point k-mesh for the density of states): 12 s on 16 vCPUs (AMD EPYC).", "r²SCAN+rVV10+SOC single point with density of states (8 atoms, 80 k-points, 640-point k-mesh for the density of states): 55 s on 16 vCPUs (AMD EPYC).", "Together these used 62 vCPU-minutes."]}}